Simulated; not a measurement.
{"subject": "Segregation of Sb in place of Si to the coincidence interface of tetragonal MoSi2(110) with bcc Ta(110)", "series": ["Guests in place of Si at the coincidence interface of tetragonal MoSi2(110) with bcc Ta(110), in which the guest changes", "Sb in place of Si at the interfaces of MoSi2 (C11b), in which the other material or the faces that meet changes"], "method": "Plane-wave PAW r²SCAN, at a cutoff of 450 eV, with no spin–orbit coupling, zero-point energy or entropy. The periodic cell has 164 sites and one guest for every 1.06 nm² of the interface, 9.1 Å from its images. Its size is fixed, and its second interface, whose atoms are held, is 13.6 Å away across the MoSi2. The learned potential PET-MAD proposed forms at the interface from 39 starts. r²SCAN relaxed 6 of those forms, mostly the likeliest to be lowest. The perfect crystal, in a cell of 81 sites, was searched likewise. Throughout, the perfect crystal included, the guest replaces one Si atom. It may prefer another sort of site, which isn't compared here. A guest beside a vacancy wasn't tried, and a large one may lie lower there. Nor was it tried on the sites of the Ta or inside that, where it may lie lower. Relaxations ran to 0.015 eV/Å, looser than the program's default, on 4 k-points with a Gaussian smearing of 0.25 eV. Each energy is a single point on 22 k-points, at a smearing of 0.15 eV, with a search for lower electronic states, extrapolated to no smearing. In those the program solves a few k-points and interpolates to the rest, which isn't its default, and the search's trials take a coarser mesh. The other cells' meshes are about as dense. The other methods are such single points on r²SCAN's lowest structures, scaled to their own volume of MoSi2: PBEsol (300 eV, lengths × 0.9978) and RPBE (300 eV, lengths × 1.0101). Neighbours are an element's atoms up to 1.25 times as far as its nearest. A segregation energy is a form's energy less that of the guest's lowest form in the perfect crystal, so a negative one means that the interface binds it. The perfect crystal's lowest form was also relaxed in r²SCAN in a cell of 432 sites. That changes its lowest energy by -0.06 eV in r²SCAN, -0.06 eV in PBEsol and -0.06 eV in RPBE, and the segregation energies count from there. Whether the guest would dissolve or precipitate isn't tested.", "known_errors": "In our tests on 6 cases at interfaces, twice the area moved the lowest segregation energy by 0.04 eV on average (8% of the mean size, and at most 0.11 eV), and the change in the work of separation by 0.07 eV on average (8% of the mean size, and at most 0.18 eV). Harder searches on other potentials found a form over 0.05 eV lower, in the bulk or at the interface, in none of 20 random cases, and on the faces in 4 of 20. None of those tests had a compound wire or SiO2. In MoSi2 and WSi2 a defect's energy can converge slowly with the cell's size. So a weak binding's sign may differ at a lower coverage. ", "lab_check": "Too few measurements could be compared to pass or fail our segregation energies at interfaces. Against the only one, a loosely measured enthalpy at Al's interface with Al₂O₃, r²SCAN bound the guest too weakly, by 57% of the measured size.", "clean_interface": {"method": "r²SCAN", "surface_cells_of_wire_and_partner": [3, 7], "angle_between_their_shortest_lattice_vectors_deg": 24.7, "wire_strain_percent": 0, "partner_principal_strains_percent": [1.4, -3.1], "wire_thickness_A": 13.6, "partner_thickness_A": 9.4, "wire_atoms_in_a_full_layer": 18, "wire_atoms_added_at_the_interface": 0, "wires_outer_layers": [{"atoms": 18, "spacing_from_the_partners_first_layer_A": 2.33}], "pairs_across_the_interface": {"Mo-Ta": {"shortest_A": 2.72, "within_3.89_A": {"pairs_per_nm2": 18.8, "mean_A": 3.07}}, "Si-Ta": {"shortest_A": 2.63, "within_3.37_A": {"pairs_per_nm2": 26.4, "mean_A": 2.77}}}, "work_of_separation_J_m2": 4.39, "work_of_parting_one_layer_within_the_wire_J_m2": 3.89, "found_by": "learned potentials' searches over translations and the number of the wire's formula units, with the lowest forms relaxed in r²SCAN. The orientation and termination were chosen, and the interface was kept sharp."}, "in_the_perfect_crystal": [{"form": "in place of Si", "r²SCAN": {"site_without_the_guest": {"neighbours": "9 Si at a mean 2.88 Å and 5 Mo at a mean 2.60 Å", "Voronoi_volume_A3": 13.4}, "guest_to_neighbours_A": {"Mo": [2.65, 2.67, 2.67, 2.67, 2.67], "Si": [2.69, 2.72, 2.72, 2.72, 2.72, 3.22, 3.22, 3.22, 3.22]}, "guest_Voronoi_volume_A3": 14.5, "largest_move_of_the_host_A": 0.11, "guest_Bader_charge_e": -0.04}}], "at_the_interface": [{"form": "in place of Si, 1.1 Å from the plane", "such_places_per_nm2": 3.77, "r²SCAN": {"site_without_the_guest": {"neighbours": "4 Si at a mean 2.63 Å, 4 Mo at a mean 2.63 Å and 3 Ta at a mean 2.85 Å", "Voronoi_volume_A3": 14.0}, "guest_to_neighbours_A": {"Mo": [2.63, 2.7, 2.73, 2.78], "Si": [2.67, 2.71, 2.77, 2.81, 3.24], "Ta": [2.73, 2.91, 3.03]}, "guest_Voronoi_volume_A3": 15.4, "largest_move_of_the_host_A": 0.18, "guest_Bader_charge_e": -0.33, "segregation_energy_eV": -0.42}}, {"form": "in place of Si, 1.1 Å from the plane (the roomiest site)", "such_places_per_nm2": 3.77, "r²SCAN": {"site_without_the_guest": {"neighbours": "4 Si at a mean 2.62 Å, 4 Mo at a mean 2.61 Å and 2 Ta at a mean 2.73 Å", "Voronoi_volume_A3": 14.0}, "guest_to_neighbours_A": {"Mo": [2.66, 2.69, 2.7, 2.75], "Si": [2.67, 2.73, 2.78, 2.81, 3.27, 3.31], "Ta": [2.78, 2.81, 3.23]}, "guest_Voronoi_volume_A3": 15.5, "largest_move_of_the_host_A": 0.19, "guest_Bader_charge_e": -0.31, "segregation_energy_eV": -0.41}}, {"form": "in place of Si, 1.2 Å from the plane", "such_places_per_nm2": 3.77, "r²SCAN": {"site_without_the_guest": {"neighbours": "4 Si at a mean 2.61 Å, 4 Mo at a mean 2.61 Å and 2 Ta at a mean 2.69 Å", "Voronoi_volume_A3": 13.7}, "guest_to_neighbours_A": {"Si": [2.61, 2.7, 2.77, 2.8, 3.22], "Mo": [2.66, 2.66, 2.7, 2.74], "Ta": [2.72, 2.79]}, "guest_Voronoi_volume_A3": 15.1, "largest_move_of_the_host_A": 0.15, "guest_Bader_charge_e": -0.32, "segregation_energy_eV": -0.27}}, {"form": "in place of Si, 3.4 Å from the plane", "such_places_per_nm2": 3.77, "r²SCAN": {"site_without_the_guest": {"neighbours": "5 Mo at a mean 2.60 Å and 9 Si at a mean 2.89 Å", "Voronoi_volume_A3": 13.4}, "guest_to_neighbours_A": {"Mo": [2.64, 2.65, 2.67, 2.69, 2.7], "Si": [2.7, 2.71, 2.72, 2.73, 2.8, 3.21, 3.23, 3.24, 3.25]}, "guest_Voronoi_volume_A3": 14.7, "largest_move_of_the_host_A": 0.17, "guest_Bader_charge_e": -0.05, "segregation_energy_eV": -0.21}}, {"form": "in place of Si, 3.4 Å from the plane (the tightest site)", "such_places_per_nm2": 3.77, "r²SCAN": {"site_without_the_guest": {"neighbours": "5 Mo at a mean 2.60 Å and 8 Si at a mean 2.83 Å", "Voronoi_volume_A3": 13.3}, "guest_to_neighbours_A": {"Mo": [2.62, 2.64, 2.67, 2.68, 2.69], "Si": [2.7, 2.7, 2.72, 2.72, 2.78, 3.2, 3.21, 3.24, 3.37]}, "guest_Voronoi_volume_A3": 14.6, "largest_move_of_the_host_A": 0.2, "guest_Bader_charge_e": -0.06, "segregation_energy_eV": -0.13}}, {"form": "in place of Si, 3.4 Å from the plane", "such_places_per_nm2": 3.77, "r²SCAN": {"site_without_the_guest": {"neighbours": "5 Mo at a mean 2.60 Å and 8 Si at a mean 2.82 Å", "Voronoi_volume_A3": 13.3}, "guest_to_neighbours_A": {"Mo": [2.63, 2.64, 2.67, 2.68, 2.69], "Si": [2.69, 2.71, 2.71, 2.71, 2.74, 3.18, 3.21, 3.22, 3.28]}, "guest_Voronoi_volume_A3": 14.5, "largest_move_of_the_host_A": 0.15, "guest_Bader_charge_e": -0.05, "segregation_energy_eV": -0.11}}], "lowest_form": {"segregation_energy_eV": {"r²SCAN": -0.42, "PBEsol": -0.45, "RPBE": -0.39}, "agreement": "The methods agree on the sign. In r²SCAN, PBEsol and RPBE the interface binds the guest. They span 0.06 eV, or 13% of the largest."}, "cohesion": {"method": "The cell is parted between its two materials by 13 Å of vacuum, with a dipole correction, and relaxed. The change in the work of separation is the guest's energy on the faces less that in its lowest form at the interface (Rice and Wang's measure), so a positive one strengthens it and a negative one embrittles it. This is ideal brittle parting, with no plasticity, and it matters only as far as the guest gathers there. r²SCAN relaxed 2 of the potential's forms on the faces. The two materials stay joined at the cell's second interface.", "lab_check": "This sort missed its lab check, of the sign of a guest's effect on adhesion. With the guest in the lowest form that counted on either face, r²SCAN (in some cases r²SCAN+rVV10) had the right sign in 12 of 13 cases where it lowers a measured adhesion, and in 6 of 11 where it raises one (3 of 11 before we found values on oxides' faces unsound, and stopped counting them). With the guest kept on the wire's face those were 9 of 13 and 9 of 11. Most of the measurements are loose, and a bare face can be far more reactive than a real one.", "with_the_guest_on_the_face_of_the_wire": {"form": "in place of Si, 1.4 Å beyond the outermost plane of the face of MoSi2", "r²SCAN": {"site_without_the_guest": {"neighbours": "4 Si at a mean 2.61 Å and 4 Mo at a mean 2.61 Å"}, "guest_off_that_site_A": 1.37, "guest_to_neighbours_A": {"Si": [2.82, 3.02, 3.02], "Mo": [2.95, 2.96, 3.04]}, "largest_move_of_the_host_A": 0.06, "guest_Bader_charge_e": -0.17, "change_in_work_function_eV": 0.2, "segregation_energy_eV": -2.6}, "change_in_work_of_separation_eV_per_guest": {"r²SCAN": -2.19, "PBEsol": -1.87, "RPBE": -2.12}, "at_this_coverage": {"r²SCAN": {"J_m2": -0.33, "percent_of_the_clean_work": -7.5}}, "agreement": "The methods agree on the sign. In r²SCAN, PBEsol and RPBE it lowers the work of this parting, which isn't the easiest. They span 0.32 eV, or 15% of the largest."}, "with_the_guest_on_the_face_of_the_other_material": {"form": "2.2 Å beyond the outermost plane of the face of Ta, with one Si site left empty on the other face", "r²SCAN": {"site_without_the_guest": {"neighbours": "4 Si at a mean 2.61 Å and 4 Mo at a mean 2.61 Å"}, "guest_to_neighbours_A": {"Ta": [2.78, 2.78, 3.07, 3.08]}, "largest_move_of_the_host_A": 0.12, "guest_Bader_charge_e": -0.71, "change_in_work_function_eV": 0.06, "segregation_energy_eV": -3.06}, "change_in_work_of_separation_eV_per_guest": {"r²SCAN": -2.64, "PBEsol": -1.92, "RPBE": -2.5}, "at_this_coverage": {"r²SCAN": {"J_m2": -0.4, "percent_of_the_clean_work": -9.1}}, "agreement": "The methods agree on the sign. In r²SCAN, PBEsol and RPBE it lowers the work of separation of the interface. They span 0.72 eV, or 27% of the largest."}, "notes_on_the_results": {"doubts": ["The clean MoSi2 parts more easily within itself, so this isn't where the joint would break, and its own atoms may also gain by staying on the other face."]}}, "structure": {"about": "The lowest form at the interface, relaxed in r²SCAN, in Å, from the guest outwards. The interface is normal to z.", "cell": [[-4.539, 7.837, 0.0], [-9.013, -7.837, 0.0], [0.0, 0.0, 23.066]], "atoms": "Sb 0.00 0.00 0.00; Mo 0.03 2.62 -0.23; Si -2.35 1.27 -0.07; Mo -2.27 -1.45 -0.19; Si 2.36 1.32 -0.14; Ta 0.63 -1.30 2.31; Mo 2.34 -1.39 -0.24; Si 0.03 -2.77 -0.08; Mo 1.19 0.57 -2.45; Si -1.11 -0.77 -2.47; Ta 0.96 1.63 2.22; Ta -1.97 -0.08 2.30; Si -1.08 1.88 -2.41; Si 1.19 -2.05 -2.41; Ta -1.67 2.66 2.20; Ta 3.48 0.54 2.14; Mo -3.33 0.54 -2.40; Si 1.18 3.15 -2.43; Ta -2.28 -2.81 2.23; Mo -1.07 -3.37 -2.40; Si 3.45 -0.77 -2.43; Si 2.35 3.76 -0.16; Si -4.49 -0.17 -0.16; Si 2.29 -3.89 -0.05; Ta 3.20 -2.35 2.17; Si 3.45 1.85 -2.45; Si -3.33 -2.10 -2.41; Si 4.62 -0.18 -0.15; Ta 0.32 -4.02 2.29; Si -2.22 -4.07 -0.16; Si 0.07 -0.10 -4.69; Ta -0.53 0.80 4.61; Ta 2.07 -0.31 4.58; Ta -0.85 -2.00 4.61; Ta 1.22 4.48 2.14; Si 0.03 5.19 -0.16; Ta -4.57 1.11 2.23; Mo -1.10 4.47 -2.42; Mo 4.60 2.45 -0.26; Si -4.42 -2.88 -0.09; Si -2.22 1.19 -4.68; Mo 0.05 2.50 -4.69; Mo 0.03 -5.34 -0.19; Si 2.31 1.19 -4.69; Mo -2.20 -1.42 -4.69; Si 1.18 -4.66 -2.39; Mo 2.32 -1.42 -4.69; Si 0.06 -2.73 -4.68; Ta 3.78 3.42 2.15; Ta -4.85 -1.61 2.16; Ta 2.36 2.51 4.59; Ta -3.46 -0.87 4.58; Ta -0.20 3.61 4.56; Ta 1.74 -3.13 4.61; Ta -3.12 1.92 4.59; Mo 3.45 4.44 -2.45; Si -5.59 -0.78 -2.44; Mo 5.72 0.52 -2.44; Si -3.31 -4.71 -2.44; Si 1.17 5.76 -2.44; Si -2.20 3.81 -4.68; Ta 6.06 -0.50 2.15; Si -4.44 -0.10 -4.68; Si 2.32 3.81 -4.69; Ta -2.59 -5.52 2.16; Si -2.17 -4.03 -4.68; Si -1.05 -6.01 -2.41; Si 4.59 -0.11 -4.69; Ta 4.63 -1.42 4.58; Ta -1.19 -4.79 4.58; Mo 2.32 6.36 -0.26; Ta 4.92 1.39 4.54; Si 0.03 5.10 -4.68; Ta -3.77 -3.65 4.57; Ta 0.59 -1.16 6.89; Mo 4.58 2.50 -4.70; Si -4.46 -2.73 -4.69; Mo 1.19 0.54 -6.94; Si -1.07 -0.78 -6.95; Mo 0.08 -5.34 -4.68; Si -2.14 -6.79 -0.09; Ta -2.00 -0.02 6.89; Ta 0.91 1.65 6.92; Si -1.06 1.85 -6.95; Si 1.21 -2.07 -6.95; Ta 2.66 5.31 4.54; Ta -6.04 0.27 4.58; Ta -1.68 2.76 6.88; Si 1.17 3.14 -6.94; Mo -3.32 0.54 -6.95; Ta 3.48 0.54 6.89; Si 3.44 -0.78 -6.94; Mo -1.05 -3.38 -6.95; Ta -2.34 -2.82 6.89; Ta 0.27 -3.95 6.89; Ta 3.18 -2.27 6.92; Si -3.30 -2.07 -6.96; Si 3.46 1.85 -6.95; Mo 2.31 6.42 -4.69; Ta 1.21 4.46 6.89; Mo -1.08 4.46 -6.94; Ta -4.61 1.09 6.88; Si -2.18 -6.65 -4.69; Si 1.20 -4.69 -6.95; Ta 3.78 3.35 6.91; Ta -4.92 -1.69 6.87; Mo 3.45 4.46 -6.94; Si -5.58 -0.77 -6.95; Mo 5.72 0.54 -6.94; Si -3.31 -4.69 -6.95; Si 1.19 5.77 -6.95; Ta 6.05 -0.57 6.91; Si 0.07 -0.10 -9.20; Si -1.03 -5.98 -6.95; Ta -2.65 -5.61 6.87; Ta -0.59 0.71 9.29; Ta -0.87 -2.01 9.21; Ta 2.03 -0.39 9.30; Mo 0.05 2.51 -9.20; Si 2.33 1.19 -9.19; Si -2.20 1.21 -9.22; Mo 2.32 -1.41 -9.20; Mo -2.18 -1.42 -9.23; Si 0.07 -2.71 -9.22; Ta -3.48 -0.83 9.21; Ta -3.14 1.90 9.21; Ta 2.33 2.50 9.32; Ta -0.24 3.53 9.30; Ta 1.68 -3.20 9.29; Si -2.20 3.82 -9.20; Si 2.32 3.80 -9.19; Si -4.43 -0.13 -9.23; Si 4.59 -0.11 -9.19; Si -2.16 -4.05 -9.23; Ta -1.22 -4.75 9.21; Ta 4.60 -1.42 9.32; Si 0.06 5.11 -9.19; Mo 4.60 2.48 -9.20; Si -4.43 -2.75 -9.20; Ta 4.89 1.46 9.30; Ta -3.76 -3.56 9.29; Mo 0.09 -5.34 -9.23; Ta 2.62 5.38 9.30; Ta -6.03 0.36 9.29; Mo 2.33 6.40 -9.20; Mo 1.18 0.60 -11.38; Si -1.06 -0.73 -11.48; Si -2.16 -6.67 -9.20; Si 1.16 -1.93 11.53; Si -1.11 1.99 11.53; Mo -3.31 0.54 -11.44; Si 1.17 3.22 -11.46; Mo -1.04 -3.38 -11.44; Si 3.44 -0.70 -11.46; Si 3.49 1.77 -11.46; Si -3.29 -2.12 -11.48; Mo -1.09 4.52 -11.38; Si 1.20 -4.65 -11.48; Mo 3.48 4.39 -11.38; Mo 5.75 0.48 -11.38; Si -5.52 -0.92 11.53; Si 1.22 5.69 -11.46; Si -3.25 -4.84 11.53; Si -1.02 -6.03 -11.48"}, "run_times": ["relaxations with the learned potential PET-MAD, which propose the guest's sites, 3 runs (81 to 164 atoms): 55 to 240 s each on 16 vCPUs (AMD EPYC, Intel Xeon).", "r²SCAN relaxation, 15 runs (81 to 164 atoms): 65 to 2,657 s each on 8 vCPUs (AMD EPYC, AMD EPYC 9755, Intel Xeon).", "r²SCAN single point, with a search for lower electronic states, in the DFT code, 4 runs (81 atoms): 207 to 302 s each on 8 vCPUs (AMD EPYC).", "PBEsol stresses of the perfect crystal, for its lattice, in the DFT code (3 atoms): 20 s on 16 vCPUs (AMD EPYC).", "PBEsol single point, with a search for lower electronic states, in the DFT code, 4 runs (81 atoms): 78 to 132 s each on 8 vCPUs (AMD EPYC).", "RPBE stresses of the perfect crystal, for its lattice, in the DFT code (3 atoms): 19 s on 16 vCPUs (AMD EPYC).", "RPBE single point, with a search for lower electronic states, in the DFT code, 4 runs (81 atoms): 90 to 111 s each on 8 vCPUs (AMD EPYC).", "r²SCAN single point, with a search for lower electronic states, in the DFT code, 2 runs (164 atoms): 55 to 122 s each on one H200.", "r²SCAN single point, with a search for lower electronic states, in the DFT code, 6 runs (164 atoms): 941 to 4,800 s each on 16 vCPUs (AMD EPYC, Intel Xeon).", "PBEsol single point, with a search for lower electronic states, in the DFT code (164 atoms): 1,140 s on 16 vCPUs (Intel Xeon).", "PBEsol single point, with a search for lower electronic states, in the DFT code, 2 runs (164 atoms): 21 to 28 s each on one H200.", "RPBE single point, with a search for lower electronic states, in the DFT code (164 atoms): 482 s on 16 vCPUs (Intel Xeon).", "RPBE single point, with a search for lower electronic states, in the DFT code, 2 runs (164 atoms): 22 to 31 s each on one H200.", "r²SCAN single point, with a search for lower electronic states, in the DFT code, 4 runs (164 to 432 atoms): 45 to 104 s each on one H100.", "PBEsol single point, with a search for lower electronic states, in the DFT code, 4 runs (164 to 432 atoms): 20 to 35 s each on one H100.", "RPBE single point, with a search for lower electronic states, in the DFT code, 4 runs (164 to 432 atoms): 22 to 34 s each on one H100.", "rev-vdW-DF2 stresses of the perfect crystal, for its lattice, in the DFT code (3 atoms): 36 s on 16 vCPUs (Intel Xeon).", "rev-vdW-DF2 single point, with a search for lower electronic states, in the DFT code, 2 runs (81 atoms): 112 to 117 s each on 8 vCPUs (AMD EPYC).", "r²SCAN relaxation (432 atoms): 17 s on one H100.", "rev-vdW-DF2 single point, with a search for lower electronic states, in the DFT code, 2 runs (432 atoms): 22 to 34 s each on one H100."]}